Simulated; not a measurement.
{"material": "amorphous Sb₅₇Te₂₈Se₁₅", "nominal_atomic_percent": {"Sb": 57.0, "Se": 15.0, "Te": 28.0}, "how_its_cells_were_made": "A learned potential (a NEP) cooled 6 melts of about 100 atoms (starting temperature 1200 K) at 0.7 to 6.3 K/ps, under 0.3 GPa, and another, PET-MAD, annealed them. VASP, in r²SCAN+rVV10 without spin, then relaxed each glass's atoms and volume at 0 K. The melts were cooled under a load, which was chosen to bring six trial glasses near their measured densities. So fast a quench leaves more disorder than a real glass has, and the composition may really crystallise or unmix.", "cell": "Number 6 of 6. One cell's values scatter about the glass's.", "atoms_in_the_cell": {"Sb": 58, "Se": 15, "Te": 28}, "structure": {"method": "A learned potential's quench, last relaxed in r²SCAN+rVV10 by our DFT code.", "cubic_cell_side_angstrom": 14.958, "positions_angstrom": {"Sb": [[13.99, 10.08, 10.23], [4.27, 13.78, 9.87], [1.72, 14.14, 1.88], [3.24, 12.21, 6.1], [12.31, 13.89, 10.22], [4.81, 3.44, 0.56], [9.0, 8.67, 6.3], [0.68, 0.56, 5.9], [8.3, 5.53, 8.95], [10.4, 6.33, 7.19], [14.84, 9.58, 4.19], [4.82, 6.59, 9.17], [13.3, 13.84, 13.54], [7.04, 8.63, 12.89], [9.29, 4.64, 0.06], [9.77, 9.25, 14.79], [2.09, 3.69, 7.91], [12.2, 2.98, 6.33], [14.22, 0.44, 0.96], [13.99, 5.65, 9.06], [14.38, 2.24, 12.1], [9.66, 0.14, 4.08], [4.41, 4.14, 3.36], [13.65, 10.98, 14.19], [2.38, 6.6, 7.75], [0.44, 3.2, 2.48], [1.16, 7.15, 10.32], [10.85, 7.63, 11.61], [8.25, 5.0, 3.88], [4.62, 1.55, 11.04], [7.54, 1.72, 10.01], [12.12, 7.84, 8.94], [1.93, 3.05, 10.73], [1.9, 5.69, 3.18], [11.43, 2.39, 0.63], [1.37, 10.96, 11.71], [10.91, 13.3, 0.58], [8.92, 14.32, 10.9], [8.08, 12.56, 7.22], [8.38, 2.78, 12.61], [8.14, 8.61, 2.25], [6.71, 6.04, 14.25], [6.42, 12.03, 0.59], [12.62, 6.65, 4.52], [3.04, 5.44, 11.76], [3.37, 14.7, 14.48], [3.06, 6.56, 0.65], [1.25, 5.07, 13.98], [13.52, 1.43, 9.44], [6.71, 3.07, 5.61], [11.77, 10.67, 1.41], [4.89, 9.47, 9.59], [12.98, 4.77, 11.55], [10.06, 10.62, 8.19], [13.99, 12.36, 8.43], [2.91, 10.49, 1.57], [6.31, 10.53, 4.34], [5.32, 0.74, 1.46]], "Se": [[9.03, 14.85, 1.55], [4.34, 12.29, 13.97], [7.17, 0.67, 4.63], [6.33, 6.63, 3.0], [5.91, 9.46, 0.81], [10.31, 14.41, 8.62], [13.12, 6.86, 12.99], [7.82, 3.36, 1.86], [14.33, 7.89, 6.11], [6.42, 4.59, 12.16], [2.22, 2.82, 14.92], [6.03, 10.88, 6.9], [10.45, 4.8, 11.16], [0.82, 12.98, 5.35], [0.61, 11.78, 1.55]], "Te": [[10.37, 6.62, 1.77], [12.13, 11.5, 6.51], [14.09, 7.6, 2.25], [13.39, 4.46, 0.88], [0.92, 13.73, 12.12], [10.7, 2.88, 3.94], [8.68, 11.78, 13.79], [11.26, 1.46, 12.95], [4.8, 3.03, 8.57], [6.97, 0.45, 13.44], [4.57, 12.72, 3.53], [2.67, 9.09, 4.12], [12.85, 0.25, 6.26], [6.45, 6.3, 6.88], [4.26, 8.9, 12.3], [12.8, 13.8, 2.77], [11.73, 10.57, 11.97], [2.24, 10.59, 8.96], [14.56, 4.08, 5.19], [4.26, 14.65, 7.19], [8.04, 8.31, 10.17], [3.4, 1.44, 3.61], [1.4, 8.69, 14.83], [8.85, 2.71, 7.62], [1.08, 0.37, 8.73], [10.93, 9.04, 4.26], [8.7, 11.98, 4.29], [6.85, 12.49, 10.11]]}}, "density": {"method": "The volume that VASP's r²SCAN+rVV10 gave after the learned potential's quench.", "known_error": "It was about 4% under the measured density in 32 chalcogenide glasses and films.", "g_per_cm3": 5.86}, "thermal_conductivity": {"method": "Calculated by the harmonic theory of Allen and Feldman, in r²SCAN+rVV10 without spin, by our plane-wave PAW DFT code. That relaxed the cell's atoms again at its volume, to 0.003 eV/Å, and found its force constants by perturbation theory, at 300 eV and Γ. They were interpolated to 4×4×4 wavevectors. The long-ranged forces of the Born charges are left out in this cell, where the filled and empty levels at that k-point, which may be a defect's, lie within 0.5 eV, and the levels there are smeared by 0.05 eV. A mode's diffusivity sums its couplings to the others by the heat flux, and we gave that sum's delta function a Gaussian's standard deviation of 0.28 meV, which is four spacings of the lower half of the modes. The modes have Bose–Einstein statistics, and the structure is frozen at every temperature. Anharmonicity, the long free paths of sound waves, any electrons' heat and a film's interfaces are left out.", "known_error": "It usually reads low, and it failed its check on changes. For about 35 chalcogenide glasses and films at room temperature, it gave a median of about 0.75 of the measured value, and 0.6 to 1.15 for eight in ten. Most bulk selenides read about 0.7, as did Ge₂Sb₂Te₅, the best-measured film, while one laboratory's films and two Te-rich glasses mostly read high. It followed the changes among bulk Ge–Ga–Se glasses, but among like tellurides it did worse than assuming none. Other temperatures are unchecked, and many such glasses soften or crystallise below 600 K.", "cautions": ["Some of these results are doubtful; see the notes after them."], "at_300_k_w_per_m_k": 0.158, "along_x_y_and_z_at_300_k_w_per_m_k": [0.182, 0.154, 0.136], "by_temperature_w_per_m_k": {"100 K": 0.148, "150 K": 0.154, "200 K": 0.156, "250 K": 0.157, "300 K": 0.158, "400 K": 0.158, "500 K": 0.158, "600 K": 0.159}, "notes_on_the_results": {"cautions": ["In this cell, some interpolated modes away from Γ are imaginary, and are left out.", "In this cell, halving or doubling the Gaussian changes the value at 300 K by 10%.", "In this cell, halving or doubling the Gaussian changes the value at 100 K by 11%."]}}, "notes_on_the_results": {"remarks": ["4 of the 6 melts showed Bragg peaks at first, and ended amorphous only when cooled again, faster."]}, "run_times": ["r²SCAN+rVV10 relaxation, perturbation theory and Allen–Feldman sums in our DFT code (101 atoms): 3,251 s on 16 vCPUs (AMD EPYC)."]}